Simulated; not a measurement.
{"formula": "ZnSbBO5", "space_group": "C2/c", "property": "Bader charges", "method": {"name": "r²SCAN, with Bader's analysis of the density", "program": "our DFT code", "known_error": "In our tests on over 100 crystals, our DFT code's and VASP's mean charges of an element differed by 0.01 e in the median, and by about 0.3 e at most, in perchlorates, where our DFT code's match a calculation with all the electrons."}, "notes": ["Sites are numbered by element in the order of the structure's list, and are given only where an element's atoms differ by 0.05 e or more.", "A Bader charge is not an oxidation state: in a salt it's usually smaller, and in an alloy it also counts how the atoms share the space.", "Our own script averages the atoms' charges, and gives any maximum of the density on a bond between two like atoms of a non-metal or metalloid to those atoms.", "The values leave out spin–orbit coupling.", "The remaining notes are on the crystal's structure and ground state.", "The gap in r²SCAN is typically 20 to 30% too narrow, by our tests."], "values": {"mean_charges_e": {"Zn": 1.4, "Sb": 3.16, "B": 2.44, "O": -1.4}, "charges_of_unlike_sites_e": {"O1": -1.28, "O2": -1.45, "O3": -1.41}, "mean_basin_volumes_Å3": {"Zn": 10.2, "Sb": 8.6, "B": 1.2, "O": 12.4}}, "structure": {"cell": {"a": 6.552, "b": 7.883, "c": 7.088, "beta": 116.46}, "sites": [["Zn", "4e", 0, 0.3478, 0.25], ["Sb", "4a", 0, 0, 0], ["B", "4e", 0, 0.6785, 0.25], ["O", "4e", 0, 0.107, 0.25], ["O", "8f", 0.1009, 0.2198, 0.64], ["O", "8f", 0.172, 0.4455, 0.9002]], "relaxed_in": "r²SCAN", "starting_structure": "a calculated one from the Alexandria database"}, "ground_state": {"method": "r²SCAN", "program": "our DFT code", "energy_above_hull_meV_per_atom": 87, "magnetic_order": "none"}, "run_times": {"this_property": ["Our DFT code, r²SCAN single point with Bader charges (16 atoms, 294 k-points): 15 s on 16 vCPUs (Intel Xeon)."]}}